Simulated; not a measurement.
{"formula": "Ca2UMoO6", "space_group": "R3", "property": "Bader charges", "method": {"name": "r²SCAN+U (U = 1 eV on uranium and 2.7 eV on Mo), with Bader's analysis of the density", "program": "our DFT code", "known_error": "In our tests on over 100 crystals, our DFT code's and VASP's mean charges of an element differed by 0.01 e in the median, and by about 0.3 e at most, in perchlorates, where our DFT code's match a calculation with all the electrons."}, "notes": ["A Bader charge is not an oxidation state: in a salt it's usually smaller, and in an alloy it also counts how the atoms share the space.", "Our own script averages the atoms' charges, and gives any maximum of the density on a bond between two like atoms of a non-metal or metalloid to those atoms.", "The values leave out spin–orbit coupling.", "The remaining notes are on the crystal's structure and ground state.", "The ground state's moments on uranium are the spins alone, without the orbital moments that spin–orbit coupling brings. The real moments on uranium, and their order, may be quite different, or they may vanish.", "The gap in r²SCAN+U may be too narrow, but a U on Mo or W can also open a gap in a crystal that is really a metal.", "r²SCAN+U can choose the wrong magnetic order, or give one to a crystal that really has none."], "structure": {"cell": {"a": 5.739, "c": 14.499}, "sites": [["Ca", "3a", 0, 0, 0], ["Ca", "3a", 0, 0, 0.4994], ["U", "3a", 0, 0, 0.7214], ["Mo", "3a", 0, 0, 0.2201], ["O", "9b", 0.07, 0.3528, 0.7955], ["O", "9b", 0.0675, 0.7178, 0.2949]], "relaxed_in": "r²SCAN+U (U = 1 eV on uranium and 2.7 eV on Mo)", "starting_structure": "a calculated one from the Alexandria database"}, "values": {"mean_charges_e": {"Ca": 1.59, "U": 2.75, "Mo": 1.99, "O": -1.32}, "mean_basin_volumes_Å3": {"Ca": 12.2, "U": 15.4, "Mo": 12.7, "O": 14.2}}, "ground_state": {"method": "r²SCAN+U", "program": "our DFT code", "energy_above_hull_meV_per_atom": 23, "magnetic_order": "ferromagnetic"}, "notes_on_the_results": {"notes": ["The remaining notes are on the crystal's structure and ground state.", "The crystal lies 23 meV per atom above another structure of this formula, one from our own calculations in space group P2_1/c."]}, "run_times": {"this_property": ["Our DFT code, r²SCAN+U single point with Bader charges (10 atoms, 8×8×8 k-mesh, spin-polarised): 43 s on 16 vCPUs (Intel Xeon)."]}}